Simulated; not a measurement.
{"formula": "Sr2SeO5", "space_group": "I4mm", "property": "spin–orbit splittings at the band edges", "method": {"name": "r²SCAN with spin–orbit coupling", "program": "dft", "known_error": "In our tests on 11 semiconductors with no atom heavier than tellurium, r²SCAN's split-off energies were typically 5% under the measured ones (in Carrier and Wei, arXiv:cond-mat/0403409), while its gaps are usually too narrow, and its spin splittings have had only one test against measurement (Sakano et al., arXiv:1205.3005)."}, "notes": ["The bands, and so the gap, were made self-consistent with spin–orbit coupling, with no atom moved.", "The remaining notes are on the crystal's structure and ground state.", "The gap in r²SCAN is typically 20 to 30% too narrow, by our tests."], "values": {"r²SCAN_gap_without_the_coupling_eV": 2.56, "r²SCAN_gap_with_the_coupling_eV": 2.56, "valence_top_at": "Γ", "conduction_bottom_at": "Γ", "valence_spin_splitting_meV": 0, "valence_spin_splitting_coefficient_α_eV_Å": "under 0.05", "conduction_spin_splitting_meV": 0, "conduction_spin_splitting_coefficient_α_eV_Å": "under 0.05"}, "structure": {"cell": {"a": 5.742, "c": 7.209}, "sites": [["Sr", "4b", 0, 0.5, 0], ["Se", "2a", 0, 0, 0.2314], ["O", "2a", 0, 0, 0.0017], ["O", "8c", 0.2128, 0.2128, 0.2826]], "relaxed_in": "r²SCAN", "starting_structure": "a calculated one from the Alexandria database"}, "ground_state": {"method": "r²SCAN", "program": "dft", "energy_above_hull_meV_per_atom": 89, "magnetic_order": "none"}, "notes_on_the_results": {"notes": ["Without the coupling, neither edge is a threefold level that lies clear of the other bands, so no split-off energy is given.", "Spins at the valence edge: the band's two branches lie within 1 meV of each other. Near Γ they have no splitting that is linear in k, or one with a coefficient under 0.05 eV Å. The fit gives about 0.007, which is too small to be resolved here.", "Spins at the conduction edge: the band's two branches lie within 1 meV of each other. Near Γ they have no splitting that is linear in k, or one with a coefficient under 0.05 eV Å. The fit gives about 0.031, which is too small to be resolved here."]}, "run_times": {"this_property": ["r²SCAN+SOC single point with band energies (8 atoms, 72 k-points, with a search for the band edges over many further k-points): 10 s on 16 vCPUs (AMD EPYC)."]}}